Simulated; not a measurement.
{"formula": "CsYHgSe3", "space_group": "Cmcm", "property": "the gap, split-off energies, and Rashba and valley splittings of an insulator", "method": {"name": "a study of the band edges with spin–orbit coupling, starting from the crystal as relaxed in r²SCAN+rVV10", "program": "dft", "settings": {"functional": "r2SCAN"}, "run_in": "r²SCAN with spin–orbit coupling", "as_run": ["The DFT code calculated the crystal again in r²SCAN with spin–orbit coupling, self-consistently and with no atom moved."], "in_general": "The DFT code finds the band edges self-consistently with spin–orbit coupling, on the ground state's structure. A Rashba or other linear coefficient is half the slope at which the spins' branches part, from where time reversal joins them. In r²SCAN, split-off energies lie typically 5% under the measurements in Carrier and Wei (arXiv:cond-mat/0403409). One giant Rashba splitting matches Sakano's photoemission (arXiv:1205.3005). The gaps are too narrow. The DFT code gives the levels and spins. Our own scripts take their differences and slopes, and take the crystal field out of a split-off energy by Hopfield's model."}, "notes": ["The DFT code calculated the crystal again in r²SCAN with spin–orbit coupling, self-consistently and with no atom moved.", "The crystal has an inversion, which with time reversal keeps every level twofold, so no band's spins are split."], "caution": "Some of these results are doubtful; see the notes after them.", "structure": {"cell": {"a": 4.237, "b": 15.836, "c": 11.044}, "sites": [["Cs", "4c", 0, 0.2563, 0.25], ["Y", "4a", 0, 0, 0], ["Hg", "4c", 0, 0.549, 0.25], ["Se", "4c", 0, 0.9401, 0.25], ["Se", "8f", 0, 0.3777, 0.5401]], "relaxed_in": "r²SCAN+rVV10", "starting_structure": "a measured one from the Crystallography Open Database"}, "values": {"band_gap_with_spin–orbit_coupling_in_r²SCAN_in_eV": 1.8, "split-off_energy_of_the_valence_edge_in_r²SCAN_in_eV": null, "spin_splitting_at_the_valence_edge_in_r²SCAN_in_meV": 0, "linear_coefficient_of_the_valence_edge's_spin_splitting_in_r²SCAN_in_eV_Å": 0, "share_of_Rashba's_pattern_in_the_valence_edge's_spins_in_r²SCAN_in_%": 0, "share_of_the_valence_edge's_spins_on_one_axis_in_r²SCAN_in_%": null, "overall_share_of_the_valence_edge's_spins_on_one_axis_in_r²SCAN_in_%": null, "split-off_energy_of_the_conduction_edge_in_r²SCAN_in_eV": null, "spin_splitting_at_the_conduction_edge_in_r²SCAN_in_meV": 0, "linear_coefficient_of_the_conduction_edge's_spin_splitting_in_r²SCAN_in_eV_Å": 0, "share_of_Rashba's_pattern_in_the_conduction_edge's_spins_in_r²SCAN_in_%": 0, "share_of_the_conduction_edge's_spins_on_one_axis_in_r²SCAN_in_%": null, "overall_share_of_the_conduction_edge's_spins_on_one_axis_in_r²SCAN_in_%": null, "valley_splitting_of_the_valence_edge_in_r²SCAN_in_meV": 0}, "notes_on_the_results": {"notes": ["Band gap with the coupling: 1.80 eV, direct, at Γ, against 1.88 eV without it.", "Without the coupling, the valence edge at Γ has three levels within 217 meV. With it, the second pair of levels there lies 149 meV lower than the first, and the third 437 meV lower. The closest fit to one threefold level has a split-off energy of 329 meV. That doesn't count as a value, since without the coupling another level lies only 267 meV beyond them, and may be among those pairs.", "Without the coupling, the conduction edge isn't a threefold level that lies clear of the other bands, so it gets no split-off energy."]}, "run_times": {"this_calculation": ["r²SCAN single point, 2 runs (12 atoms): 8 s (24 k-points) and 15 s (120 k-points) on 4 vCPUs (AMD EPYC).", "r²SCAN single point with band energies (12 atoms, 24 k-points, bands at 49 k-points): 21 s on 16 vCPUs (Intel Xeon).", "r²SCAN single point with band energies (12 atoms, 24 k-points, bands at 4 k-points): 8 s on 4 vCPUs (AMD EPYC).", "r²SCAN+SOC single point with band energies (12 atoms, 24 k-points, with a search for the band edges over many further k-points): 36 s on 16 vCPUs (Intel Xeon).", "Together these used 17 vCPU-minutes."]}}